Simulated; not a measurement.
{"step": "Zn(C2H5)2Cl* + Rh(PF3)2* → Rh(C2H5)(PF3)2* + Zn(C2H5)Cl*", "face": "Rh(111)", "about": "Part of a network of reactions for the thermal atomic layer deposition of Rh on itself. The slab was cut from the crystal at rev-vdW-DF2's lattice (a = 3.811 Å), and is 6.6 Å thick, with its lowest 50% of atoms held. In rev-vdW-DF2's tests of this slab with Cl, CO and an adatom, a finer k-mesh than the energies' moved an energy of adsorption by up to 0.01 eV (0.6%), a wider cell (where the site was the same) by 0.04 eV (2.1%), and more held layers by 0.06 eV (3.0%), where the percentages are of those energies' mean size. The clean slab has no moment in rev-vdW-DF2, but r²SCAN+rVV10 has a magnetic state that is 3 meV an atom lower, which isn't used.", "method": "Plane-wave PAW DFT in our DFT code. rev-vdW-DF2 made the structures and vibrations, from starts that learned potentials proposed, and r²SCAN+rVV10, optB88-vdW and RPBE are single points on those structures. optB88-vdW is close kin to rev-vdW-DF2, so their agreement shows little, and RPBE has no dispersion, so it binds large fragments too weakly. A star marks what is adsorbed. Each fragment is alone in its cell on a clean face, where a film that grows is crowded and rough. Energies are electronic, with no zero-point energy unless they say so. The slab is Rh64, with its lowest 32 atoms held, in a cell of 1.01 nm² by 25 Å, with a dipole correction. Its k-mesh is 2×2 shifted for structures and 3×3 shifted for energies, which are extrapolated from a Gaussian smearing of 0.2 eV. Each energy had a search for lower electronic states. rev-vdW-DF2's also tested for a magnet, and the other methods have spin only where it found one. Reactants and products are each at their lowest found, and apart, from runs that aren't among those timed here.", "search": "The learned potential PET-MAD began 36 scans and 80 guesses with the bonds half made, and refined the lowest.", "known_errors": ["Against 9 binding energies of H, O and small molecules on Ru, Rh and Ir, derived from measurements, the mean absolute error was 0.33 eV (29% of the mean size) in rev-vdW-DF2, 0.49 (43%) in r²SCAN+rVV10, 0.33 (29%) in optB88-vdW and 0.29 (25%) in RPBE. In rev-vdW-DF2, all of them were too strong. RPBE's error is mostly that of NH₃ and two alkanes, which it binds too weakly or not at all. In rev-vdW-DF2, 7 differences between them of over 0.2 eV (0.61 on average) were 25% off, and 100% had the right sign. So rev-vdW-DF2 missed our pass mark (0.2 eV and 25%, with differences under 50% off and 85% right in sign). Trends between faces are barely tested. No measured case had a halogen, a precursor or a large ligand, or was on Mo or a compound.", "In all 26 whole reactions that were checked against tabulated enthalpies (of metal halides, carbonyls and RuO₄), all four methods put the way from the gaseous precursor to the film too far uphill, by a mean 1.6 to 1.9 eV a molecule (47% to 57% of the mean size). Their spread doesn't show this error, and how it's shared among the steps is unknown.", "A random 162 steps were searched again on PET-MAD alone, about three times as hard and from another seed. In rev-vdW-DF2 its top was over 0.1 eV lower (about 14% of a typical barrier) in 24, and that much higher in 11. Only 10 of the lower ones were converged saddles that lead to the products, and those were at most 0.5 eV lower.", "As a test of the program alone, VASP made r²SCAN+rVV10 single points on the same structures for 1099 steps of smaller fragments without spin. Its barriers differed from our DFT code's by a mean 0.004 eV (0.6% of their mean size), and by at most 0.03."], "outcome": "Its barrier is unknown, which doesn't show that the step is slow. The search with the potential found no path from these reactants to these products.", "notes": ["Zn(C2H5)2Cl* has no energy, as it relaxed to Zn(C2H5)* + C2H5* + Cl*.", "Zn(C2H5)Cl* has no energy, as it relaxed to Zn(C2H5)* + Cl*.", "Whatever has over nine atoms other than H is in a wider cell than the rest. Each energy is taken against its own cell's clean slab."], "run_times": ["a search for a fragment's poses with the learned potential PET-MAD (116 atoms): 1,454 s on 16 vCPUs (AMD EPYC).", "a search for a step's saddles with the learned potential PET-MAD (125 atoms): 5,136 s on 16 vCPUs (Intel Xeon)."]}